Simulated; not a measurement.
{"formula": "Na2HfSnTe4", "space_group": "P2/m", "property": "Bader charges", "method": {"name": "r²SCAN+rVV10, with Bader's analysis of the density", "program": "our DFT code", "known_error": "In our tests on over 100 crystals, our DFT code's and VASP's mean charges of an element differed by 0.01 e in the median, and by about 0.3 e at most, in perchlorates, where our DFT code's match a calculation with all the electrons."}, "notes": ["Sites are numbered by element in the order of the structure's list, and are given only where an element's atoms differ by 0.05 e or more.", "A Bader charge is not an oxidation state: in a salt it's usually smaller, and in an alloy it also counts how the atoms share the space.", "Our own script averages the atoms' charges, and gives any maximum of the density on a bond between two like atoms of a non-metal or metalloid to those atoms.", "Electrons between the atoms, as in an electride, count as an atom's unless the density has a maximum there.", "The values leave out spin–orbit coupling."], "caution": "The crystal's structure or ground state is in some doubt; see the notes after the results.", "values": {"mean_charges_e": {"Na": 0.85, "Hf": 1.86, "Sn": 0.77, "Te": -1.08}, "charges_of_unlike_sites_e": {"Te1": -1.11, "Te2": -1.05}, "mean_basin_volumes_Å3": {"Na": 10.2, "Hf": 15.7, "Sn": 23.9, "Te": 45.0}}, "structure": {"cell": {"a": 7.658, "b": 4.279, "c": 7.691, "beta": 107.84}, "sites": [["Na", "1a", 0, 0, 0], ["Na", "1e", 0.5, 0.5, 0], ["Hf", "1f", 0, 0.5, 0.5], ["Sn", "1g", 0.5, 0, 0.5], ["Te", "2m", 0.2252, 0, 0.7213], ["Te", "2n", 0.2351, 0.5, 0.2702]], "relaxed_in": "r²SCAN+rVV10", "starting_structure": "a calculated one from the Alexandria database"}, "ground_state": {"method": "r²SCAN+rVV10", "program": "our DFT code", "energy_above_hull_meV_per_atom": 19, "magnetic_order": "none"}, "notes_on_the_results": {"notes": ["The remaining notes are on the crystal's structure and ground state.", "The ground state's bands, in r²SCAN+rVV10, touch or overlap only slightly, and that functional can close a real gap."]}, "run_times": {"this_property": ["Our DFT code, r²SCAN+rVV10 single point with Bader charges (8 atoms, 384 k-points): 18 s on 16 vCPUs (Intel Xeon)."]}}